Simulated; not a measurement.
{"material": "amorphous SiO₂/largely crystalline HfO₂ with an oxide layer of 75% Na and 25% Ga", "family": "dipole layers between amorphous silica and largely crystalline hafnia", "design": {"dopant": "Ga", "codopant": "Na", "share": 75}, "added_cations_1e14_per_cm2": {"Ga": 1.81, "Na": 5.44}, "method": "Learned potentials made this structure. NEP89 quenched the two films, and PET-MAD relaxed them, and then, with every mass set to 25 u, melted the middle of the stack at 5000 K, held it at 3200 K for 4.5 ps, cooled it to 1400 K in 9 ps and then to 100 K, and relaxed it. r²SCAN at 500 eV (PAW, Γ point, dipole correction) then relaxed it for up to 12 steps, towards 0.12 eV/Å. Atoms tagged 0 stayed where the potentials put them, and those tagged 2 moved as one body. The undoped stacks' and crystalline oxides' values were calculated beforehand in the DFT code, with the same PAW files. A threshold shift is the vacuum step of a blank, which is the same stack with a layer of HfO₂, less this stack's.", "check_against_measurements": "This method missed its check: for six elements, differences between mean shifts were 0.32 V off, where 0.25 was allowed and predicting no change gives 0.44. That supports a large change's direction, and not its size. The other quantities are unchecked. No measured shift was compared for Ga. No measured shift was compared for Na.", "limits": "There is no silicon channel, gate metal or fixed charge, and the layer was put at the interface by hand. The potentials have no explicit long-range electrostatics. PET-MAD's energies favour large dipoles more than r²SCAN's do, so it probably exaggerates differences between layers. The slab's free faces can set its gap. The melt's height is fixed by an assumed volume for each oxide, which the added thickness mostly repeats.", "note": "This is one small glass. Its step scatters from glass to glass by 0.6 to 1.2 V, depending on the layer, so only the mean of many is a prediction. A state's shares are as the DFT code divides it among the atoms, and another division would give other shares.", "zero_of_the_shifts": "The blank only adds HfO₂ to HfO₂, which should shift nothing, yet its vacuum step lies 0.26 ± 0.05 V from that of the stack with no layer, for an unknown cause. So the zero of these shifts is unsure by about that much, and those from the blank were mostly more negative than the measured ones.", "threshold_shift_of_all_cells_V": {"mean": -1.174, "standard_error": 0.081, "cells": 125, "mean_from_the_stack_with_no_layer": -0.91}, "r2SCAN": {"vacuum_step_hafnia_less_silica_eV": -0.891, "slab_gap_eV": 3.427, "highest_filled_state_shares": {"O": 0.92, "Si": 0.05, "Hf": 0.0, "Na": 0.02, "Ga": 0.0}, "lowest_empty_state_shares": {"O": 0.56, "Si": 0.05, "Hf": 0.09, "Na": 0.05, "Ga": 0.25}, "threshold_shift_V": -1.005, "largest_force_left_eV_per_angstrom": 0.069, "dopants": {"Ga": {"effective_coordination_number": 3.92, "oxygen_bond_angstrom": 1.864, "share_of_its_oxygens_on_Si": 0.29, "share_of_its_oxygens_on_Hf": 0.71}, "Na": {"effective_coordination_number": 4.14, "oxygen_bond_angstrom": 2.326, "share_of_its_oxygens_on_Si": 0.65, "share_of_its_oxygens_on_Hf": 0.6}}, "Si_O_Si_bridges": 43, "oxygens_on_one_Si": 10, "O_O_bonds": 0}, "structure_from_the_learned_potentials": {"cell_angstrom": [10.5, 10.5, 28.0], "elements": "O O O O Si Si O Si Si Si Si O O Si O O O O Si O O O Si O O O Si Si O Si Si Si Si O O O O Si O O O Si O Si O O O O Si O O O O O O Si Si O Si O O O O O Si O O O O Si O O Hf O O O O O O O O O O O O O O Hf O Hf O Hf O O Hf O O O O O Hf Hf O Hf O O O O O Hf O Hf Hf Hf O Hf O Hf O Hf O O O O O O Hf Hf Hf O Hf O O O Hf Hf Hf O O O O Hf Hf O O O O Na O O Ga Na Na Ga Na O Na Na", "tags": "11100110101111110100100100100100010101110111101110000011010011101010010111211112112221122211221212112121222222211222121212121112221211212112111211111111111111", "positions_angstrom": [[1.792, 4.358, 11.2], [9.373, 8.588, 12.008], [0.995, 6.25, 13.114], [1.158, 9.436, 7.154], [10.282, 9.322, 7.96], [6.04, 3.24, 15.308], [9.547, 1.426, 14.381], [3.871, 9.848, 6.468], [9.951, 5.888, 13.449], [7.702, 5.45, 6.42], [4.141, 0.147, 9.405], [4.771, 8.006, 10.901], [1.192, 6.509, 10.443], [8.212, 7.452, 11.905], [4.706, 8.214, 13.572], [9.94, 4.343, 13.834], [6.388, 6.367, 6.221], [0.463, 0.059, 11.627], [8.786, 3.986, 8.813], [4.925, 8.612, 6.298], [10.248, 4.378, 9.372], [4.45, 1.598, 8.79], [5.206, 7.167, 6.981], [7.47, 7.871, 10.508], [5.641, 7.363, 8.546], [8.546, 9.056, 5.38], [3.855, 7.909, 12.222], [4.771, 2.083, 7.277], [7.656, 3.997, 5.686], [1.189, 5.002, 9.771], [1.164, 9.407, 5.542], [3.706, 4.853, 7.877], [9.131, 0.048, 5.783], [5.023, 4.704, 8.832], [3.899, 6.18, 6.941], [7.585, 3.729, 9.941], [9.299, 10.493, 7.413], [5.957, 4.31, 10.133], [6.551, 9.736, 12.485], [3.365, 6.346, 12.236], [9.624, 7.906, 7.5], [9.701, 9.779, 10.935], [2.525, 8.819, 12.149], [6.771, 0.296, 11.227], [5.62, 10.336, 10.085], [0.422, 7.996, 5.134], [3.013, 0.313, 10.612], [6.208, 5.823, 10.747], [6.0, 7.285, 10.102], [3.931, 3.467, 7.045], [6.352, 2.299, 7.144], [4.395, 0.877, 6.234], [0.125, 0.099, 5.077], [2.744, 9.601, 5.284], [8.326, 0.068, 10.648], [2.062, 10.37, 11.891], [9.46, 7.758, 5.864], [9.0, 6.031, 12.101], [7.792, 2.586, 6.491], [8.871, 6.288, 5.644], [5.128, 3.594, 11.219], [6.735, 1.662, 11.964], [7.139, 7.378, 13.147], [8.246, 1.367, 5.501], [6.284, 8.676, 13.651], [8.867, 2.793, 7.702], [2.245, 0.741, 13.265], [2.251, 5.004, 8.575], [7.91, 5.144, 8.025], [1.86, 5.902, 11.831], [3.472, 9.816, 8.056], [10.386, 9.311, 9.547], [1.716, 2.505, 17.468], [3.02, 4.22, 17.274], [1.418, 9.445, 22.92], [3.087, 7.596, 17.313], [8.75, 8.185, 16.926], [8.548, 3.601, 17.112], [5.541, 5.845, 18.822], [6.66, 5.947, 22.923], [3.303, 9.475, 19.164], [1.157, 2.33, 15.501], [1.732, 7.695, 21.104], [9.476, 9.45, 22.871], [9.472, 5.954, 22.878], [8.476, 0.726, 17.225], [0.321, 2.56, 18.943], [5.513, 0.697, 22.492], [4.263, 4.204, 20.91], [8.105, 5.95, 21.401], [6.063, 0.317, 18.117], [4.476, 7.52, 18.786], [4.262, 0.697, 20.905], [6.988, 4.199, 21.107], [9.579, 3.181, 15.36], [6.987, 0.698, 21.107], [3.058, 5.89, 19.274], [4.218, 5.957, 22.868], [8.424, 5.973, 19.152], [0.456, 4.333, 17.012], [5.516, 4.199, 22.495], [4.299, 0.825, 18.82], [6.986, 7.699, 21.11], [4.488, 4.221, 18.696], [1.736, 0.697, 21.103], [9.515, 0.699, 20.917], [9.474, 2.448, 22.872], [6.661, 9.449, 22.923], [1.733, 4.201, 21.098], [2.85, 9.446, 21.387], [4.219, 9.45, 22.86], [9.739, 0.642, 18.822], [1.847, 9.425, 17.528], [0.27, 0.697, 22.498], [9.514, 4.201, 20.918], [5.512, 7.698, 22.496], [0.484, 9.273, 19.006], [0.271, 4.198, 22.499], [5.957, 8.173, 17.702], [0.268, 7.696, 22.502], [0.645, 7.542, 17.086], [1.417, 5.944, 22.921], [8.392, 9.406, 19.218], [1.417, 2.451, 22.914], [5.895, 3.927, 16.851], [3.026, 2.439, 19.207], [7.025, 2.221, 17.705], [2.853, 5.949, 21.39], [8.103, 9.449, 21.399], [4.22, 2.45, 22.859], [9.636, 4.23, 18.756], [6.661, 2.448, 22.919], [3.167, 0.707, 17.134], [0.737, 0.647, 17.483], [8.105, 2.448, 21.398], [9.652, 7.662, 18.794], [2.852, 2.45, 21.385], [5.547, 2.545, 19.044], [8.339, 2.39, 19.321], [9.515, 7.696, 20.917], [0.413, 5.927, 19.056], [1.814, 5.891, 17.652], [7.212, 9.516, 17.068], [4.262, 7.697, 20.907], [6.207, 1.673, 15.834], [0.846, 9.553, 15.384], [7.521, 3.568, 14.655], [7.083, 5.987, 17.214], [6.71, 9.276, 15.078], [4.784, 3.396, 14.357], [10.136, 8.177, 15.652], [7.4, 0.95, 14.023], [3.958, 1.289, 15.062], [0.76, 0.762, 14.557], [3.701, 2.584, 12.354], [9.495, 6.893, 14.599], [5.294, 5.066, 12.924], [8.061, 3.372, 12.282]]}, "structure_after_r2SCAN": {"cell_angstrom": [10.5, 10.5, 28.0], "elements": "O O O O Si Si O Si Si Si Si O O Si O O O O Si O O O Si O O O Si Si O Si Si Si Si O O O O Si O O O Si O Si O O O O Si O O O O O O Si Si O Si O O O O O Si O O O O Si O O Hf O O O O O O O O O O O O O O Hf O Hf O Hf O O Hf O O O O O Hf Hf O Hf O O O O O Hf O Hf Hf Hf O Hf O Hf O Hf O O O O O O Hf Hf Hf O Hf O O O Hf Hf Hf O O O O Hf Hf O O O O Na O O Ga Na Na Ga Na O Na Na", "tags": "11100110101111110100100100100100010101110111101110000011010011101010010111211112112221122211221212112121222222211222121212121112221211212112111211111111111111", "positions_angstrom": [[1.775, 4.245, 11.141], [9.381, 8.494, 11.999], [0.97, 5.98, 13.143], [1.158, 9.436, 7.154], [10.282, 9.322, 7.96], [5.95, 3.016, 15.217], [9.461, 1.144, 14.283], [3.871, 9.848, 6.468], [9.894, 5.601, 13.319], [7.702, 5.45, 6.42], [4.149, 0.127, 9.389], [4.782, 7.908, 10.886], [1.192, 6.443, 10.486], [8.252, 7.328, 11.816], [4.699, 8.027, 13.53], [9.836, 4.042, 13.639], [6.388, 6.367, 6.221], [0.481, -0.028, 11.618], [8.786, 3.986, 8.813], [4.925, 8.612, 6.298], [10.251, 4.374, 9.328], [4.45, 1.598, 8.79], [5.206, 7.167, 6.981], [7.524, 7.864, 10.438], [5.641, 7.363, 8.546], [8.546, 9.056, 5.38], [3.837, 7.774, 12.177], [4.771, 2.083, 7.277], [7.656, 3.997, 5.686], [1.186, 4.963, 9.763], [1.164, 9.407, 5.542], [3.706, 4.853, 7.877], [9.131, 0.048, 5.783], [5.013, 4.698, 8.844], [3.899, 6.18, 6.941], [7.586, 3.674, 9.912], [9.299, 10.493, 7.413], [5.994, 4.317, 10.112], [6.556, 9.534, 12.438], [3.345, 6.22, 12.222], [9.624, 7.906, 7.5], [9.69, 9.721, 10.96], [2.519, 8.687, 12.061], [6.722, 0.141, 11.224], [5.631, 10.228, 10.013], [0.422, 7.996, 5.134], [3.06, 0.264, 10.637], [6.322, 5.813, 10.676], [6.045, 7.273, 10.077], [3.931, 3.467, 7.045], [6.352, 2.299, 7.144], [4.395, 0.877, 6.234], [0.125, 0.099, 5.077], [2.744, 9.601, 5.284], [8.319, 0.054, 10.737], [2.078, 10.252, 11.878], [9.46, 7.758, 5.864], [9.053, 5.906, 11.925], [7.792, 2.586, 6.491], [8.871, 6.288, 5.644], [5.229, 3.636, 11.259], [6.467, 1.462, 11.998], [7.134, 7.175, 13.014], [8.246, 1.367, 5.501], [6.285, 8.448, 13.583], [8.867, 2.793, 7.702], [2.243, 0.502, 13.305], [2.251, 5.004, 8.575], [7.91, 5.144, 8.025], [1.85, 5.748, 11.841], [3.472, 9.816, 8.056], [10.345, 9.293, 9.546], [1.524, 2.064, 17.403], [2.84, 3.763, 17.152], [1.193, 8.983, 22.79], [2.906, 7.142, 17.164], [8.571, 7.677, 16.833], [8.404, 3.115, 16.987], [5.337, 5.424, 18.773], [6.435, 5.484, 22.793], [3.093, 9.026, 19.023], [1.07, 1.97, 15.416], [1.507, 7.232, 20.974], [9.25, 8.987, 22.741], [9.247, 5.492, 22.748], [8.277, 0.277, 17.109], [0.113, 2.141, 18.844], [5.288, 0.235, 22.362], [4.038, 3.742, 20.78], [7.88, 5.488, 21.271], [5.83, -0.089, 17.9], [4.254, 7.08, 18.662], [4.037, 0.235, 20.775], [6.763, 3.737, 20.978], [9.488, 2.907, 15.228], [6.762, 0.236, 20.977], [2.842, 5.444, 19.133], [3.993, 5.495, 22.738], [8.227, 5.519, 19.031], [0.257, 3.926, 16.856], [5.292, 3.736, 22.365], [4.099, 0.387, 18.692], [6.762, 7.236, 20.98], [4.307, 3.796, 18.587], [1.511, 0.235, 20.973], [9.29, 0.236, 20.787], [9.249, 1.986, 22.742], [6.436, 8.986, 22.793], [1.508, 3.738, 20.968], [2.625, 8.984, 21.257], [3.994, 8.987, 22.73], [9.528, 0.224, 18.698], [1.651, 9.006, 17.402], [0.045, 0.234, 22.368], [9.289, 3.738, 20.788], [5.287, 7.236, 22.366], [0.272, 8.841, 18.877], [0.046, 3.735, 22.369], [5.737, 7.725, 17.578], [0.043, 7.233, 22.372], [0.484, 7.145, 16.959], [1.192, 5.481, 22.792], [8.157, 8.952, 19.074], [1.192, 1.988, 22.784], [5.769, 3.596, 16.798], [2.822, 1.989, 19.1], [6.824, 1.791, 17.558], [2.628, 5.486, 21.26], [7.878, 8.986, 21.269], [3.995, 1.987, 22.729], [9.429, 3.8, 18.626], [6.436, 1.986, 22.789], [2.958, 0.309, 17.022], [0.527, 0.227, 17.374], [7.88, 1.986, 21.268], [9.489, 7.2, 18.676], [2.627, 1.988, 21.255], [5.336, 2.098, 18.902], [8.121, 1.934, 19.192], [9.29, 7.233, 20.787], [0.226, 5.486, 18.894], [1.64, 5.455, 17.488], [7.068, 9.046, 17.058], [4.037, 7.234, 20.777], [6.034, 1.42, 15.649], [0.668, 9.186, 15.265], [7.434, 3.358, 14.583], [6.871, 5.618, 17.141], [6.744, 8.968, 15.016], [4.709, 3.305, 14.282], [9.956, 7.81, 15.556], [7.33, 0.642, 14.029], [3.61, 1.382, 15.046], [0.653, 0.419, 14.481], [4.262, 2.135, 12.303], [9.346, 6.537, 14.482], [5.228, 5.035, 12.978], [7.78, 3.192, 12.25]]}, "run_times": ["melt and quench of 2 cells with the learned potential PET-MAD, 64 runs (158 atoms): 2,685 to 6,241 s each on 4 vCPUs (AMD EPYC, Intel Xeon).", "r²SCAN relaxation, 125 runs (158 atoms): 138 to 780 s each on 16 vCPUs (AMD EPYC, Intel Xeon).", "HSE06 single point, 4 runs (158 atoms): 514 to 1,085 s each on 16 vCPUs (AMD EPYC, Intel Xeon)."]}